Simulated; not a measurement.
{"formula": "Mg3MnH7", "space_group": "P6_3/mmc", "property": "lattice thermal conductivity", "of": {"temperature_K": 300}, "method": {"name": "harmonic phonons by finite displacements in r²SCAN", "program": "Our DFT code for the forces and phonopy 4.13 for the interpolation, with our own scripts for the force constants and sums", "known_error": "In our tests of r²SCAN, 11 of 136 crystals with a measured structure had an imaginary mode, and in 7 crystals whose lowest mode was at 20i to 73i cm⁻¹, VASP's lay within 9 cm⁻¹ of it."}, "notes": ["The remaining notes are on the crystal's structure and ground state.", "The gap in r²SCAN is typically 20 to 30% too narrow, by our tests."], "caution": "Some of these results are doubtful; see the notes after them.", "values": {"conductivity_W_per_m_K": null}, "structure": {"cell": {"a": 4.646, "c": 10.197}, "sites": [["Mg", "2b", 0, 0, 0.25], ["Mg", "4f", "1/3", "2/3", 0.0655], ["Mn", "2a", 0, 0, 0], ["H", "2c", "1/3", "2/3", 0.25], ["H", "12k", 0.1633, 0.3266, 0.5932]], "relaxed_in": "r²SCAN", "starting_structure": "a calculated one from the Materials Project"}, "ground_state": {"method": "r²SCAN", "program": "our DFT code", "energy_above_hull_meV_per_atom": 0, "magnetic_order": "none"}, "notes_on_the_results": {"notes": ["No conductivity was calculated, since the Boltzmann equation needs every phonon to be real.", "There are imaginary modes at 4 of the 4 wavevectors that were calculated. The lowest calculated mode is 109i cm⁻¹ at Γ. It has 100% of its kinetic energy on H, and moves the atoms mostly perpendicular to c. H moves furthest. So the crystal would distort at 0 K, unless zero-point motion prevents it. Heat can make such a structure stable, which harmonic phonons can't show."]}, "run_times": {"this_property": ["Our DFT code, r²SCAN single point (22 atoms, 192 k-points): 15 s on 4 vCPUs (AMD EPYC).", "Our DFT code, r²SCAN single point, 38 runs: from 10 s (22 atoms, 192 k-points) to 39 s (44 atoms, 96 k-points) on 16 vCPUs (AMD EPYC), summing to 14 min.", "Our DFT code, r²SCAN DFPT permittivity and Born charges with their ground state (22 atoms, 108 k-points, further k-points of its own for the field's response): 12 s on 16 vCPUs (AMD EPYC).", "phonopy, phonon spectrum and thermal properties from given force constants (22 atoms): 6 s on 4 vCPUs (AMD EPYC).", "phonopy, phonon density of states from given force constants (22 atoms): 4 s on 4 vCPUs (AMD EPYC).", "Together these used 3.7 vCPU-hours."]}}